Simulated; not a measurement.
{"formula": "SbN2F5", "space_group": "Immm", "property": "band gap", "method": {"name": "HSE06, without phonons or spin–orbit coupling, but for the values that name the coupling", "program": "dft"}, "notes": ["The change that spin–orbit coupling makes to the gap is from HSE06 made self-consistent with it.", "Coordinates of k are in the reciprocal axes of the conventional cell."], "caution": "The crystal's structure or ground state is in some doubt; see the notes after the results.", "structure": {"cell": {"a": 4.052, "b": 7.412, "c": 8.667}, "sites": [["Sb", "2a", 0, 0, 0], ["N", "4h", 0, 0.0738, 0.5], ["F", "2b", 0, 0.5, 0.5], ["F", "8l", 0, 0.1759, 0.1521]], "relaxed_in": "r²SCAN+rVV10", "starting_structure": "a calculated one from the Alexandria database"}, "values": {"band_gap_eV": 6.51, "gap_type": "indirect", "valence_top_at": "zone-boundary point k = (0, 0.5, 0.5)", "conduction_bottom_at": "Γ", "least_direct_gap_eV": 6.72, "least_direct_gap_at": "Γ", "band_gap_with_spin_orbit_eV": 6.51, "least_direct_gap_with_spin_orbit_eV": 6.73}, "ground_state": {"method": "r²SCAN+rVV10", "program": "dft", "energy_above_hull_meV_per_atom": 21, "band_gap_eV": 5.16, "band_gap_with_spin_orbit_eV": 5.16, "magnetic_order": "none"}, "notes_on_the_results": {"notes": ["The remaining notes are on the crystal's structure and ground state.", "The crystal's relaxation began in space group C2/m with 8 atoms in the primitive cell, and ended within 0.03 Å of the higher symmetry of space group Immm.", "Learned potentials relaxed some other structures of this formula and put them higher, and DFT didn't calculate them, so one may still be lower."], "on_the_method": {"known_error": "In our tests on 19 halides to which it gave over 6 eV, HSE06 was 2 eV narrower than the measured gap on average."}}, "run_times": {"this_property": ["HSE06 single point with band energies (8 atoms, 45 k-points, bands at 5 k-points): 11 s on 16 vCPUs (AMD EPYC).", "HSE06 single point (8 atoms, 32 k-points): 8 s on 16 vCPUs (AMD EPYC).", "HSE06+SOC single point (8 atoms, 32 k-points): 16 s on 16 vCPUs (AMD EPYC).", "Together these used 9.3 vCPU-minutes."]}}